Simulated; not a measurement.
{"layers_of": "cod", "formula": "C8H12", "series": "Only the coverage changes.", "abbreviations": {"cod": "1,5-cyclooctadiene, C8H12"}, "face": "Ir(211)", "about": "Part of a network of reactions for the thermal atomic layer deposition of Ir on itself. The slab was cut from the crystal at rev-vdW-DF2's lattice (a = 3.859 Å), and is 8.5 Å thick, with its lowest 50% of atoms held. It has (111) terraces three atoms wide, between (100) steps. In rev-vdW-DF2's tests of this slab with Cl, CO and an adatom, a finer k-mesh than the energies' moved an energy of adsorption by up to 0.008 eV (0.4%), a wider cell (where the site was the same) by 0.009 eV (0.5%), and more held layers by 0.02 eV (1.2%), where the percentages are of those energies' mean size.", "method": "Plane-wave PAW DFT in our DFT code. rev-vdW-DF2 made the structures and vibrations, from starts that learned potentials proposed, and r²SCAN+rVV10, optB88-vdW and RPBE are single points on those structures. optB88-vdW is close kin to rev-vdW-DF2, so their agreement shows little. RPBE has no dispersion, so it binds large fragments too weakly, to the slab and to each other. A star marks what is adsorbed. Energies are electronic, with no zero-point energy unless they say so. PET-MAD ran with D3 dispersion. The slab is Ir120, with its lowest 60 atoms held, in a cell of 1.82 nm² by 27.5 Å, with a dipole correction. Its k-mesh is 2×2 shifted for structures and 2×2 shifted for energies, which are extrapolated from a Gaussian smearing of 0.2 eV. Each energy had a search for lower electronic states. rev-vdW-DF2's also tested for a magnet, and the other methods have spin only where it found one. Each layer is the lowest that was found with every copy whole and touching the slab, and with no atom of the slab over about 1.8 Å from its site. It has to repeat with the cell, so an order that doesn't fit is missed. Copies may not come within bonding distance, of about 1.25 single bonds, except by metal, Si or B atoms, or as bare P. Nothing here tests a layer against breaking up, or against a compound of the film. The cell holds only a few copies, and some counts can't pack evenly in it. So where the binding jumps, and by how much, depends on the cell as well as on the ligand. ", "known_errors": ["Against 9 binding energies of H, O and small molecules on Ru, Rh and Ir, derived from measurements, the mean absolute error was 0.33 eV (29% of the mean size) in rev-vdW-DF2, 0.49 (43%) in r²SCAN+rVV10, 0.33 (29%) in optB88-vdW and 0.29 (25%) in RPBE. In rev-vdW-DF2, all of them were too strong. RPBE's error is mostly that of NH₃ and two alkanes, which it binds too weakly or not at all. In rev-vdW-DF2, 7 differences between them of over 0.2 eV (0.61 on average) were 25% off, and 100% had the right sign. So rev-vdW-DF2 missed our pass mark (0.2 eV and 25%, with differences under 50% off and 85% right in sign). Trends between faces are barely tested. No measured case had a halogen, a precursor or a large ligand, or was on Mo or a compound.", "Against the 7 densest layers seen in vacuum on Ru and Rh, the mean absolute error was 0.10 of a layer (17% of the mean size) in rev-vdW-DF2, 0.14 (23%) in r²SCAN+rVV10, 0.10 (17%) in optB88-vdW and 0.08 (14%) in RPBE. Ours end where one more molecule binds by under 30 kT, partly at assumed temperatures, and Cl's and Br's were 56% and 31% too dense in rev-vdW-DF2, though slow sticking may limit the measured ones. Against 2 measured falls of binding with coverage on Ru, the mean absolute error was 0.18 eV (41% of the mean size) in rev-vdW-DF2, 0.15 (34%) in r²SCAN+rVV10, 0.18 (40%) in optB88-vdW and 0.07 (16%) in RPBE. So rev-vdW-DF2 met our pass mark (20% in the layers, and 0.2 eV and 50% in the falls). No measured case was of a large ligand, or on Mo or a compound.", "For 42 random fragments and faces, a search twice as long from another seed differed by 0.010 eV a copy on average over 216 counts (4% of their mean change with coverage), and 0.24 at worst, where no atom of the slab had moved by over 0.8 Å. Where one had, it was 0.037 eV a copy on average over 69 counts (11% of their mean change with coverage), and 0.23 at worst.", "In 54 random cases with no spin in the narrower cells, VASP's r²SCAN+rVV10 gave the changes in a copy's mean energy with coverage within 0.011 eV of this program's on average (2.4% of their mean size), and 0.05 eV at worst."], "search": "At each count the learned potential PET-MAD began 80 to 96 relaxations, of ordered and random arrangements and of changes to the lowest. Another learned potential also ranked the lowest, with short anneals. DFT relaxed up to 5 of each count, and a lower one may exist.", "reaction": "cod(g) → cod*", "how_to_read": "A further copy's energy is the mean for those added since the row before. Structures have z from the clean slab's highest atom, and leave out H. Distances between copies leave out H.", "clean_face_in_rev-vdW-DF2": {"sides_Å": [[13.64, 0.0], [-2.73, 13.37]], "repeats_of_its_smallest_cell": 10, "work_function_eV": 5.53, "highest_atoms_Å": "Ir 2.46 10.25 -2.24; Ir 9.01 11.59 -2.24; Ir 3.00 7.58 -2.24; Ir 9.55 8.91 -2.24; Ir 3.55 4.90 -2.24; Ir 10.10 6.24 -2.24; Ir 4.10 2.23 -2.24; Ir 10.64 3.57 -2.24; Ir 1.91 12.92 -2.24; Ir 11.19 0.89 -2.24; Ir -2.19 10.69 -1.36; Ir 4.36 12.03 -1.36; Ir -1.64 8.02 -1.36; Ir 4.90 9.36 -1.36; Ir -1.10 5.35 -1.36; Ir 5.45 6.68 -1.36; Ir -0.55 2.67 -1.36; Ir 5.99 4.01 -1.36; Ir -0.01 0.00 -1.36; Ir 6.54 1.34 -1.36; Ir 0.25 9.80 -0.72; Ir 6.80 11.14 -0.72; Ir 0.80 7.13 -0.72; Ir 7.34 8.46 -0.72; Ir 1.34 4.45 -0.72; Ir 7.89 5.79 -0.72; Ir 1.89 1.78 -0.72; Ir 8.44 3.12 -0.72; Ir -0.30 12.47 -0.72; Ir 8.98 0.44 -0.72; Ir 2.08 11.56 0.00; Ir 8.62 12.90 0.00; Ir 2.62 8.89 0.00; Ir 9.17 10.23 0.00; Ir 3.17 6.22 0.00; Ir 9.72 7.55 0.00; Ir 3.71 3.54 0.00; Ir 10.26 4.88 0.00; Ir 4.26 0.87 0.00; Ir 10.81 2.21 0.00"}, "layers": [{"copies": 1, "per_nm²": 0.5, "each_further_copy_eV": {"rev-vdW-DF2": -3.28, "r²SCAN+rVV10": -3.8, "optB88-vdW": -3.19, "RPBE": -1.53, "range": "2.27 eV, 77% of their mean size (0.61 eV without RPBE)", "signs": "agree"}, "in_rev-vdW-DF2": {"copies_by_their_bonds": {"C to 1 Ir (×4)": 1}, "bonds_to_the_slab_Å": {"C–Ir": "2.17 to 2.19"}, "mean_bader_charge_e": 0.01, "work_function_eV": 4.8, "largest_move_of_a_slab_atom_Å": 0.12, "structure_Å": "C 4.45 6.35 1.88; C 3.17 5.81 2.23; C 2.12 6.43 3.14; C 1.20 7.54 2.63; C 1.74 8.84 2.10; C 3.07 9.38 2.17; C 4.26 8.79 2.91; C 5.08 7.65 2.29"}}, {"copies": 2, "per_nm²": 1.1, "each_further_copy_eV": {"rev-vdW-DF2": -3.21, "r²SCAN+rVV10": -3.72, "optB88-vdW": -3.15, "RPBE": -1.36, "range": "2.36 eV, 83% of their mean size (0.57 eV without RPBE)", "signs": "agree"}, "mean_of_all_copies_eV": {"rev-vdW-DF2": -3.25, "r²SCAN+rVV10": -3.76, "optB88-vdW": -3.17, "RPBE": -1.44}, "in_rev-vdW-DF2": {"copies_by_their_bonds": {"C to 1 Ir (×4)": 2}, "bonds_to_the_slab_Å": {"C–Ir": "2.16 to 2.19"}, "to_the_nearest_other_copy_Å": "4.09", "mean_bader_charge_e": -0.06, "work_function_eV": 4.32, "largest_move_of_a_slab_atom_Å": 0.12, "structure_Å": "C 10.46 10.35 1.88; C 9.18 9.82 2.24; C 8.15 10.46 3.15; C 7.22 11.57 2.65; C 7.77 12.87 2.10; C 9.10 13.39 2.16; C 10.29 12.80 2.89; C 11.10 11.65 2.29; C 4.46 6.35 1.88; C 3.18 5.80 2.23; C 2.13 6.42 3.14; C 1.20 7.53 2.64; C 1.75 8.83 2.10; C 3.07 9.37 2.18; C 4.25 8.77 2.92; C 5.09 7.66 2.30"}}, {"copies": 3, "per_nm²": 1.6, "each_further_copy_eV": {"rev-vdW-DF2": -2.54, "r²SCAN+rVV10": -3.03, "optB88-vdW": -2.41, "RPBE": -0.21, "range": "2.82 eV, 138% of their mean size (0.62 eV without RPBE)", "signs": "agree"}, "mean_of_all_copies_eV": {"rev-vdW-DF2": -3.01, "r²SCAN+rVV10": -3.52, "optB88-vdW": -2.92, "RPBE": -1.03}, "in_rev-vdW-DF2": {"copies_by_their_bonds": {"C to 1 Ir (×4)": 2, "C to 1 Ir (×3); C to 2 Ir": 1}, "bonds_to_the_slab_Å": {"C–Ir": "2.15 to 2.44"}, "to_the_nearest_other_copy_Å": "3.33 to 3.79", "mean_bader_charge_e": -0.15, "work_function_eV": 4.01, "largest_move_of_a_slab_atom_Å": 0.17, "structure_Å": "C 7.74 12.94 2.11; C 9.08 13.45 2.17; C 10.25 12.87 2.95; C 11.09 11.77 2.31; C 10.43 10.48 1.89; C 9.15 9.97 2.25; C 8.10 10.57 3.17; C 7.17 11.67 2.67; C 10.41 3.60 1.97; C 9.22 4.42 1.97; C 8.88 5.55 2.91; C 9.93 6.65 3.15; C 10.74 7.06 1.93; C 11.67 6.00 1.45; C 12.41 5.04 2.38; C 11.55 3.89 2.93; C 5.49 0.91 1.90; C 4.17 0.45 2.23; C 3.17 1.13 3.15; C 2.29 2.28 2.65; C 2.90 3.55 2.11; C 4.25 4.01 2.16; C 5.41 3.36 2.91; C 6.18 2.19 2.30"}}, {"copies": 4, "per_nm²": 2.2, "each_further_copy_eV": {"rev-vdW-DF2": -2.38, "r²SCAN+rVV10": -2.78, "optB88-vdW": -2.33, "RPBE": 0.08, "range": "2.86 eV, 151% of their mean size (0.45 eV without RPBE)", "signs": "differ, but only by RPBE's"}, "mean_of_all_copies_eV": {"rev-vdW-DF2": -2.85, "r²SCAN+rVV10": -3.33, "optB88-vdW": -2.77, "RPBE": -0.75}, "in_rev-vdW-DF2": {"copies_by_their_bonds": {"C to 1 Ir (×4)": 4}, "bonds_to_the_slab_Å": {"C–Ir": "2.14 to 2.24"}, "to_the_nearest_other_copy_Å": "3.32 to 3.41", "mean_bader_charge_e": -0.22, "work_function_eV": 3.88, "largest_move_of_a_slab_atom_Å": 0.19, "structure_Å": "C 7.92 12.92 2.15; C 9.26 13.40 2.15; C 10.45 12.80 2.88; C 11.24 11.66 2.25; C 10.55 10.39 1.85; C 9.27 9.90 2.26; C 8.30 10.54 3.23; C 7.36 11.65 2.74; C 10.31 3.04 2.08; C 9.30 4.10 1.75; C 8.81 5.18 2.71; C 9.73 6.35 3.07; C 10.66 6.81 1.95; C 11.60 5.73 1.50; C 12.25 4.69 2.41; C 11.41 3.56 3.00; C 5.40 0.70 1.94; C 4.04 0.38 2.24; C 3.09 1.10 3.18; C 2.24 2.26 2.66; C 2.95 3.49 2.14; C 4.35 3.81 2.19; C 5.47 3.11 2.95; C 6.19 1.90 2.38; C 1.39 8.69 1.97; C 2.04 9.97 2.07; C 3.16 10.19 3.05; C 4.47 9.63 2.48; C 4.29 8.49 1.48; C 3.97 7.09 1.88; C 3.05 6.99 3.09; C 1.61 7.49 2.87"}}, {"copies": 5, "per_nm²": 2.7, "each_further_copy_eV": {"rev-vdW-DF2": -0.37, "r²SCAN+rVV10": -0.52, "optB88-vdW": -0.68, "RPBE": 0.63, "range": "1.31 eV, 238% of their mean size (0.31 eV without RPBE)", "signs": "differ, but only by RPBE's"}, "mean_of_all_copies_eV": {"rev-vdW-DF2": -2.36, "r²SCAN+rVV10": -2.77, "optB88-vdW": -2.35, "RPBE": -0.48}, "in_rev-vdW-DF2": {"copies_by_their_bonds": {"C to 1 Ir (×2)": 2, "C to 1 Ir; C to 2 Ir; H to 1 Ir": 1, "C to 1 Ir (×3); C to 2 Ir": 1, "C to 1 Ir (×4)": 1}, "bonds_to_the_slab_Å": {"C–Ir": "2.11 to 2.49", "H–Ir": "1.98"}, "to_the_nearest_other_copy_Å": "3.27 to 3.71", "mean_bader_charge_e": -0.17, "work_function_eV": 3.99, "largest_move_of_a_slab_atom_Å": 0.14, "structure_Å": "C 8.91 7.63 2.05; C 9.81 8.75 1.88; C 11.04 8.84 2.76; C 10.64 8.56 4.24; C 9.49 9.40 4.72; C 8.17 9.16 4.62; C 7.47 7.95 4.04; C 7.49 7.88 2.49; C 2.33 4.02 1.68; C 2.75 5.41 2.03; C 3.88 5.46 3.06; C 5.22 4.92 2.54; C 5.25 3.69 1.67; C 4.58 2.43 1.90; C 3.59 2.25 3.03; C 2.24 2.89 2.70; C 9.28 14.04 4.91; C 10.57 13.83 4.58; C 11.14 12.66 3.82; C 11.11 12.83 2.28; C 9.76 13.39 1.90; C 8.58 12.66 2.25; C 7.54 13.26 3.16; C 8.08 13.17 4.62; C 10.25 3.82 1.95; C 11.13 4.96 2.02; C 12.56 4.75 2.44; C 12.53 4.20 3.90; C 11.55 4.91 4.79; C 10.24 4.61 4.94; C 9.47 3.49 4.30; C 9.02 3.74 2.83; C 3.88 9.07 1.93; C 2.56 8.67 2.28; C 1.55 9.34 3.20; C 0.66 10.46 2.69; C 1.30 11.70 2.12; C 2.67 12.11 2.15; C 3.81 11.48 2.93; C 4.61 10.34 2.31"}}, {"copies": 6, "per_nm²": 3.3, "each_further_copy_eV": {"rev-vdW-DF2": -0.42, "r²SCAN+rVV10": -0.48, "optB88-vdW": -0.89, "RPBE": 0.83, "range": "1.72 eV, 263% of their mean size (0.47 eV without RPBE)", "signs": "differ, but only by RPBE's"}, "mean_of_all_copies_eV": {"rev-vdW-DF2": -2.03, "r²SCAN+rVV10": -2.39, "optB88-vdW": -2.11, "RPBE": -0.26}, "in_rev-vdW-DF2": {"copies_by_their_bonds": {"C to 1 Ir (×2)": 5, "C to 1 Ir; C to 2 Ir; H to 1 Ir": 1}, "bonds_to_the_slab_Å": {"C–Ir": "2.11 to 2.47", "H–Ir": "1.94"}, "to_the_nearest_other_copy_Å": "3.24 to 3.49", "mean_bader_charge_e": -0.13, "work_function_eV": 4.25, "largest_move_of_a_slab_atom_Å": 0.13, "structure_Å": "C 4.07 2.53 5.04; C 5.08 3.39 4.81; C 6.21 3.19 3.84; C 5.87 3.61 2.37; C 4.55 3.01 1.93; C 4.50 1.53 2.02; C 3.42 1.04 2.99; C 3.91 1.15 4.47; C 9.90 7.29 4.95; C 11.22 7.34 4.74; C 12.02 6.46 3.81; C 12.13 7.02 2.36; C 10.75 7.51 1.98; C 9.67 6.56 1.97; C 8.47 6.69 2.88; C 8.90 6.34 4.33; C 10.36 11.17 4.75; C 9.04 10.98 4.94; C 7.92 11.60 4.15; C 7.53 10.77 2.89; C 8.81 10.40 2.18; C 9.69 11.46 1.74; C 11.08 11.56 2.30; C 11.01 12.09 3.75; C 11.78 2.73 1.99; C 10.64 1.90 2.23; C 9.50 2.40 3.08; C 10.08 2.80 4.46; C 11.03 1.80 5.07; C 12.36 1.72 4.87; C 13.24 2.58 3.99; C 13.15 2.30 2.45; C 2.68 6.92 5.07; C 3.85 7.56 4.90; C 5.02 7.18 4.02; C 4.89 7.62 2.53; C 3.52 7.25 2.04; C 3.09 5.89 2.21; C 1.83 5.61 2.97; C 2.19 5.61 4.48; C 1.97 10.60 2.00; C 2.77 11.79 2.10; C 4.19 11.65 2.58; C 4.13 10.93 3.96; C 3.10 11.49 4.91; C 1.81 11.12 5.02; C 1.08 10.05 4.24; C 0.70 10.44 2.79"}}, {"copies": 7, "per_nm²": 3.8, "each_further_copy_eV": {"rev-vdW-DF2": 1.86, "r²SCAN+rVV10": 1.36, "optB88-vdW": 1.84, "RPBE": 5.99, "range": "4.63 eV, 168% of their mean size (0.50 eV without RPBE)", "signs": "agree"}, "mean_of_all_copies_eV": {"rev-vdW-DF2": -1.48, "r²SCAN+rVV10": -1.85, "optB88-vdW": -1.55, "RPBE": 0.63}, "in_rev-vdW-DF2": {"copies_by_their_bonds": {"C to 1 Ir (×2)": 3, "C to 1 Ir; C to 2 Ir; H to 1 Ir": 2, "C to 1 Ir; C to 2 Ir": 2}, "bonds_to_the_slab_Å": {"C–Ir": "2.08 to 2.49", "H–Ir": "1.81 to 1.92"}, "to_the_nearest_other_copy_Å": "3.05 to 3.31", "mean_bader_charge_e": -0.16, "work_function_eV": 4.06, "largest_move_of_a_slab_atom_Å": 0.29, "structure_Å": "C 4.24 1.64 5.03; C 5.55 1.83 4.81; C 6.49 1.01 3.95; C 6.49 1.37 2.43; C 5.06 1.52 2.00; C 4.17 0.42 2.21; C 2.92 0.58 3.03; C 3.32 0.55 4.53; C 6.58 7.55 1.31; C 7.40 6.29 1.39; C 6.83 5.05 2.06; C 6.46 5.26 3.55; C 7.41 5.97 4.45; C 7.39 7.30 4.59; C 6.45 8.22 3.87; C 6.78 8.59 2.40; C 1.48 4.67 1.60; C 2.97 4.72 1.75; C 3.55 4.25 3.09; C 3.41 5.12 4.35; C 2.10 5.20 5.05; C 0.98 4.51 4.83; C 0.76 3.38 3.86; C 0.76 3.54 2.29; C 9.60 10.15 2.35; C 10.61 10.99 1.82; C 12.08 10.70 1.97; C 12.64 10.46 3.41; C 11.93 11.10 4.57; C 10.78 10.73 5.14; C 9.86 9.60 4.76; C 9.95 9.05 3.33; C 10.83 4.74 2.11; C 10.89 6.18 1.82; C 12.23 6.83 2.04; C 12.75 6.48 3.45; C 11.81 6.76 4.58; C 10.88 5.91 5.05; C 10.67 4.48 4.61; C 9.97 4.25 3.24; C 10.20 0.68 4.90; C 11.46 1.12 4.85; C 12.59 0.52 4.07; C 12.64 1.07 2.62; C 11.37 0.81 1.86; C 10.73 -0.47 2.10; C 9.40 -0.58 2.77; C 9.64 -0.59 4.30; C 1.90 9.01 2.14; C 2.53 10.28 1.83; C 3.81 10.80 2.45; C 4.01 10.56 3.96; C 2.82 10.85 4.81; C 1.90 9.93 5.10; C 1.96 8.48 4.67; C 2.41 8.11 3.23"}}], "denser_layers": "The search stopped once further copies bound over 3.5 eV more weakly than a lone one on PET-MAD. Beyond 6 in the cell further copies are unbound against cod(g) in every method, so those rows are forced packings. A real layer may saturate well before that.", "whether_the_methods_agree_on_further_copies": {"margin_eV": 0.05, "on_each_member's_sign": {"agree": 4, "disagree": 3}, "on_each_pair's_order": {"agree": 19, "disagree": 1, "too_close_to_tell": 1}}, "run_times": ["a search for a fragment's layers with the learned potential PET-MAD (260 atoms): 5,712 s on 16 vCPUs (AMD EPYC).", "anneals by molecular dynamics, and relaxations with a learned potential, and not DFT, 7 runs (140 to 260 atoms): 78 to 139 s each on one shared H100.", "relaxations with a learned potential, and not DFT, 7 runs (140 to 260 atoms): 1 to 3 s each on one shared H100.", "rev-vdW-DF2 relaxation of a slab in our DFT code, 31 runs (120 to 260 atoms): 117 to 1,497 s each on 16 vCPUs (AMD EPYC, Intel Xeon).", "rev-vdW-DF2 single point on a slab in our DFT code, with a search for lower electronic states, 9 runs (120 to 260 atoms): 104 to 953 s each on 16 vCPUs (AMD EPYC, Intel Xeon).", "r²SCAN+rVV10 single point on a slab in our DFT code, with a search for lower electronic states, 8 runs (120 to 260 atoms): 238 to 562 s each on 16 vCPUs (AMD EPYC, Intel Xeon).", "optB88-vdW single point on a slab in our DFT code, with a search for lower electronic states, 8 runs (120 to 260 atoms): 87 to 154 s each on 16 vCPUs (AMD EPYC).", "RPBE single point on a slab in our DFT code, with a search for lower electronic states, 8 runs (120 to 260 atoms): 76 to 137 s each on 16 vCPUs (AMD EPYC)."]}